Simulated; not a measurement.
{"formula": "BaIn2ZrF8", "space_group": "P2/m", "property": "band gap under pressure", "method": {"name": "r²SCAN, from cells of slightly less and more volume with the shape and atoms relaxed, at 0 K", "program": "dft", "known_error": "In our tests of r²SCAN on nine mostly stiff crystals without moments, the gap's dE/d ln V was on average 1.0 eV from the measured one and its dE/dP 7 meV per GPa, though a soft crystal's error per GPa can be many times that."}, "notes": ["The remaining notes are on the crystal's structure and ground state.", "The gap of a halide in r²SCAN is typically 25 to 35% too narrow, by our tests."], "caution": "Some of these results are doubtful; see the notes after them.", "values": {"gap_slope_with_pressure_meV_per_GPa": -32.7, "gap_slope_with_log_volume_eV": 0.85, "least_direct_gap_slope_with_log_volume_eV": 0.09, "hydrostatic_bulk_modulus_GPa": 26.0}, "structure": {"cell": {"a": 4.401, "b": 7.918, "c": 6.483, "beta": 93.52}, "sites": [["Ba", "1a", 0, 0, 0], ["In", "2l", 0.5, 0.2493, 0.5], ["Zr", "1b", 0, 0.5, 0], ["F", "2m", 0.4981, 0, 0.2471], ["F", "2n", 0.389, 0.5, 0.1775], ["F", "4o", 0.101, 0.3014, 0.8141]], "relaxed_in": "r²SCAN", "starting_structure": "a calculated one from the Alexandria database"}, "ground_state": {"method": "r²SCAN", "program": "dft", "energy_above_hull_meV_per_atom": 141, "band_gap_eV": 2.44, "magnetic_order": "none"}, "notes_on_the_results": {"notes": ["With 2% less and more volume (steps of 0.02 in ln V), and the shape and atoms relaxed, the pressure changes by +0.54 and −0.50 GPa, which is a bulk modulus of 26.0 GPa. Each 1% of volume changes a by 0.79%, b by 0.02% and c by 0.17%, and the angles too.", "The r²SCAN gap changes by −17 meV when squeezed and by +17 meV when stretched, so dE/d ln V is 0.85 eV and dE/dP is −32.7 meV per GPa.", "The least direct gap changes by 0 meV when squeezed and by +3 meV when stretched, so its dE/d ln V is 0.09 eV and its dE/dP is −3.4 meV per GPa. The two sides differ, so that slope is rough.", "A small strain leads to a lower energy, so the structure may be unstable, and these results are for it with its symmetry kept.", "A slope of under 1 eV in the volume is within the method's error, so even its sign is unsure."]}, "run_times": {"this_property": ["r²SCAN relaxation in a fixed cell, 9 runs (12 atoms, 192 k-points): from 11 s (2 steps) to 26 s (5 steps) on 16 vCPUs (AMD EPYC), summing to 2.5 min.", "r²SCAN single point with band energies, 3 runs (12 atoms, bands at 64 k-points): from 17 s (40 k-points) to 18 s (54 k-points) on 4 vCPUs (AMD EPYC), summing to 52 s.", "Together these used 44 vCPU-minutes."]}}